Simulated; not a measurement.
{"formula": "Ti5Si4", "space_group": "Pnma", "property": "phonon spectrum", "method": {"name": "harmonic phonons by finite displacements in r²SCAN", "program": "The DFT code for the forces and phonopy 4.13 for the interpolation, with our own scripts for the force constants and sums", "known_error": "In our tests on crystals that r²SCAN makes metals without moments, the entropy at 298 K was typically 2% from the measured one and at worst 13% too low (13 crystals), the highest optical frequency at Γ, without any longitudinal shift, typically 4% and at worst 14% (14), and the zone's boundary wasn't tested."}, "notes": ["The force constants are from frozen waves at 8 distinct wavevectors, on a superlattice that is at least 12 Å across.", "The k-mesh stands for a supercell 45 Å across, and not the 48 or more that we aim at in a metal, to keep within our limits on one calculation's memory and time.", "The electrons are smeared by 0.15 eV, which weakens any anomaly that comes from the Fermi surface.", "The sums over the modes are given whether or not the crystal survives to each temperature, and leave out anharmonicity, thermal expansion and the electrons' part.", "The k-points can move a metal's low modes far: in our tests a denser mesh raised one by half in one metal, and made a large imaginary one real in another.", "An instability that the Fermi surface causes between the calculated wavevectors could be missed, as could a weak one to a uniform strain.", "The Debye temperature is that of a Debye spectrum with the same mean frequency, and can lie far from the usual one, which rests on the sound waves.", "The dispersion's lines are in the reciprocal axes of the conventional cell, and run from Γ up to the wave that doubles the primitive cell. A point with * is interpolated, which is least sure for the lowest branches, and can make a real mode imaginary. Only the lowest and the highest modes are listed, and … stands for the rest.", "Wavevectors q are in the reciprocal axes of the conventional cell."], "structure": {"cell": {"a": 6.488, "b": 12.638, "c": 6.62}, "sites": [["Ti", "4c", 0.1643, 0.25, 0.0039], ["Ti", "8d", 0.0019, 0.0958, 0.6768], ["Ti", "8d", 0.1594, 0.6261, 0.8271], ["Si", "4c", 0.0397, 0.25, 0.3926], ["Si", "4c", 0.2997, 0.25, 0.6426], ["Si", "8d", 0.1743, 0.0381, 0.0339]], "relaxed_in": "r²SCAN", "starting_structure": "a calculated one from the Materials Cloud three-dimensional crystals database, as copied in the data set Massive Atomic Diversity"}, "values": {"has_imaginary_modes": false, "highest_frequency_cm-1": 497, "optical_frequencies_at_gamma_cm-1": [98, 119, 127, 133, 148, 152, 156, 156, 158, 160, 162, 168, 173, 178, 183, 184, 187, 188, 192, 193, 193, 200, 202, 204, 206, 207, 208, 209, 210, 211, 213, 218, 223, 226, 231, 238, 239, 240, 242, 242, 243, 245, 247, 252, 254, 258, 260, 261, 263, 267, 269, 269, 274, 275, 280, 282, 289, 293, 294, 296, 299, 300, 300, 303, 308, 310, 311, 318, 322, 328, 330, 332, 333, 336, 340, 340, 349, 349, 350, 352, 353, 375, 376, 377, 378, 379, 382, 383, 386, 406, 406, 407, 414, 428, 430, 430, 435, 436, 436, 439, 447, 482, 484, 495, 497], "frequencies_at_zone_boundary_cm-1": {"q = (0, 1/2, 0)": [57, 57, 67, 67, 103, 103, 152, 152, 156, 156, 159, 159, 162, 162, 165, 165, 174, 174, 180, 180, 187, 187, 191, 191, 196, 196, 198, 198, 213, 213, 220, 220, 222, 222, 222, 222, 224, 224, 236, 236, 242, 242, 245, 245, 249, 249, 251, 251, 261, 261, 264, 264, 268, 268, 274, 274, 277, 277, 284, 284, 285, 285, 301, 301, 302, 302, 303, 303, 311, 311, 320, 320, 330, 330, 332, 332, 337, 337, 347, 347, 349, 349, 351, 351, 373, 373, 378, 378, 381, 381, 385, 385, 406, 406, 410, 410, 430, 430, 432, 432, 439, 439, 441, 441, 483, 483, 496, 496], "q = (1/2, 0, 0)": [106, 106, 116, 116, 140, 140, 147, 147, 163, 163, 168, 168, 176, 176, 177, 177, 184, 184, 184, 184, 188, 188, 191, 191, 197, 197, 206, 206, 206, 206, 216, 216, 216, 216, 223, 223, 225, 225, 231, 231, 232, 232, 232, 232, 243, 243, 247, 247, 253, 253, 260, 260, 269, 269, 269, 269, 281, 281, 282, 282, 295, 295, 295, 295, 301, 301, 303, 303, 320, 320, 320, 320, 330, 330, 334, 334, 337, 337, 344, 344, 347, 347, 352, 352, 373, 373, 376, 376, 380, 380, 382, 382, 406, 406, 407, 407, 431, 431, 434, 434, 436, 436, 442, 442, 490, 490, 491, 491], "q = (0, 0, 1/2)": [114, 114, 117, 117, 130, 130, 141, 141, 148, 148, 160, 160, 171, 171, 173, 173, 176, 176, 178, 178, 183, 183, 195, 195, 197, 197, 201, 201, 207, 207, 211, 211, 215, 215, 221, 221, 223, 223, 232, 232, 236, 236, 236, 236, 249, 249, 255, 255, 256, 256, 261, 261, 266, 266, 271, 271, 275, 275, 276, 276, 288, 288, 296, 296, 298, 298, 307, 307, 317, 317, 323, 323, 329, 329, 330, 330, 338, 338, 340, 340, 349, 349, 352, 352, 381, 381, 383, 383, 384, 384, 388, 388, 398, 398, 407, 407, 428, 428, 433, 433, 439, 439, 441, 441, 488, 488, 493, 493], "q = (0, 1/2, 1/2)": [114, 114, 117, 117, 125, 125, 134, 134, 160, 160, 162, 162, 174, 174, 175, 175, 177, 177, 178, 178, 185, 185, 191, 191, 198, 198, 207, 207, 209, 209, 211, 211, 214, 214, 215, 215, 219, 219, 224, 224, 234, 234, 243, 243, 249, 249, 255, 255, 257, 257, 257, 257, 262, 262, 271, 271, 275, 275, 282, 282, 286, 286, 294, 294, 302, 302, 306, 306, 315, 315, 325, 325, 332, 332, 334, 334, 334, 334, 335, 335, 353, 353, 353, 353, 374, 374, 382, 382, 386, 386, 389, 389, 400, 400, 406, 406, 431, 431, 435, 435, 437, 437, 439, 439, 488, 488, 493, 493], "q = (1/2, 1/2, 0)": [120, 120, 120, 120, 135, 135, 135, 135, 162, 162, 162, 162, 181, 181, 181, 181, 184, 184, 184, 184, 192, 192, 192, 192, 200, 200, 200, 200, 208, 208, 208, 208, 219, 219, 219, 219, 227, 227, 227, 227, 235, 235, 235, 235, 248, 248, 248, 248, 257, 257, 257, 257, 263, 263, 263, 263, 284, 284, 284, 284, 296, 296, 296, 296, 301, 301, 301, 301, 319, 319, 319, 319, 333, 333, 333, 333, 339, 339, 339, 339, 351, 351, 351, 351, 374, 374, 374, 374, 381, 381, 381, 381, 407, 407, 407, 407, 432, 432, 432, 432, 439, 439, 439, 439, 491, 491, 491, 491], "q = (1/2, 0, 1/2)": [129, 129, 144, 144, 154, 154, 160, 160, 161, 161, 162, 162, 166, 166, 170, 170, 172, 172, 183, 183, 184, 184, 191, 191, 194, 194, 207, 207, 207, 207, 209, 209, 209, 209, 223, 223, 227, 227, 228, 228, 229, 229, 229, 229, 240, 240, 243, 243, 252, 252, 270, 270, 273, 273, 276, 276, 287, 287, 292, 292, 295, 295, 297, 297, 300, 300, 306, 306, 316, 316, 319, 319, 329, 329, 335, 335, 338, 338, 342, 342, 347, 347, 351, 351, 368, 368, 373, 373, 377, 377, 382, 382, 405, 405, 407, 407, 435, 435, 435, 435, 435, 435, 441, 441, 490, 490, 491, 491], "q = (1/2, 1/2, 1/2)": [140, 140, 140, 140, 155, 155, 155, 155, 159, 159, 159, 159, 165, 165, 165, 165, 182, 182, 182, 182, 188, 188, 188, 188, 198, 198, 198, 198, 208, 208, 208, 208, 218, 218, 218, 218, 226, 226, 226, 226, 231, 231, 231, 231, 242, 242, 242, 242, 256, 256, 256, 256, 280, 280, 280, 280, 288, 288, 288, 288, 297, 297, 297, 297, 302, 302, 302, 302, 317, 317, 317, 317, 333, 333, 333, 333, 340, 340, 340, 340, 348, 348, 348, 348, 371, 371, 371, 371, 379, 379, 379, 379, 408, 408, 408, 408, 434, 434, 434, 434, 439, 439, 439, 439, 491, 491, 491, 491]}, "dispersion_cm-1": {"(ζ, 0, 0)": {"ζ = 0": [0, 0, 0, 98, 119, 127, 133, 148, 152, 156, 156, 158, 160, 162, 168, 173, 178, "…", 447, 482, 484, 495, 497], "ζ = 1/4*": [55, 61, 105, 130, 130, 130, 135, 143, 151, 156, 160, 168, 168, 169, 170, "…", 445, 485, 486, 494, 495], "ζ = 1/2": [106, 106, 116, 116, 140, 140, 147, 147, 163, 163, 168, 168, 176, 176, 177, 177, 183, 183, 184, 184, 188, 188, 191, 191, 197, 197, 206, 206, 206, 206, "…", 434, 434, 436, 436, 442, 442, 490, 490, 491, 491]}, "(0, ζ, 0)": {"ζ = 0": [0, 0, 0, 98, 119, 127, 133, 148, 152, 156, 156, 158, 160, 162, 168, 173, 178, "…", 447, 482, 484, 495, 497], "ζ = 1/4*": [29, 34, 53, 83, 97, 141, 144, 145, 150, 152, 158, 158, 162, 162, 167, "…", 445, 483, 484, 495, 497], "ζ = 1/2": [57, 57, 67, 67, 103, 103, 152, 152, 156, 156, 159, 159, 162, 162, 165, 165, 174, 174, 180, 180, 187, 187, 191, 191, 196, 196, 198, 198, 213, 213, "…", 432, 432, 439, 439, 441, 441, 483, 483, 496, 496]}, "(0, 0, ζ)": {"ζ = 0": [0, 0, 0, 98, 119, 127, 133, 148, 152, 156, 156, 158, 160, 162, 168, 173, 178, "…", 447, 482, 484, 495, 497], "ζ = 1/4*": [60, 64, 98, 112, 121, 132, 135, 150, 153, 154, 155, 163, 163, 165, 166, "…", 445, 485, 486, 494, 495], "ζ = 1/2": [114, 114, 117, 117, 130, 130, 141, 141, 148, 148, 160, 160, 171, 171, 173, 173, 176, 176, 178, 178, 183, 183, 195, 195, 197, 197, 201, 201, 207, 207, "…", 433, 433, 439, 439, 441, 441, 488, 488, 493, 493]}}, "density_of_states": {"bin_width_cm-1": 25, "percent_of_modes": [0, 0, 0, 1, 2, 4, 8, 10, 10, 9, 8, 9, 7, 9, 4, 6, 4, 7, 0, 4]}, "mean_frequency_cm-1": 280, "mean_frequency_by_element_cm-1": {"Ti": 244, "Si": 325}, "debye_temperature_of_the_mean_frequency_K": 537, "widest_gap_cm-1": 35, "branch_groups": [{"branches": 84, "range_cm-1": [0, 356], "kinetic_energy_percent": {"Ti": 64, "Si": 36}}, {"branches": 8, "range_cm-1": [367, 389], "kinetic_energy_percent": {"Si": 74, "Ti": 26}}, {"branches": 4, "range_cm-1": [398, 414], "kinetic_energy_percent": {"Si": 68, "Ti": 32}}, {"branches": 8, "range_cm-1": [427, 447], "kinetic_energy_percent": {"Si": 74, "Ti": 26}}, {"branches": 4, "range_cm-1": [482, 497], "kinetic_energy_percent": {"Si": 86, "Ti": 14}}], "zero_point_energy_meV_per_atom": 52.1, "vibrational_free_energy_meV_per_atom": {"50 K": 52, "100 K": 51, "200 K": 42, "298 K": 24, "600 K": -69, "1000 K": -250}, "vibrational_entropy_J_per_K_mol_atoms": {"50 K": 0.6, "100 K": 3.9, "200 K": 13.2, "298 K": 21.1, "600 K": 37.1, "1000 K": 49.5}, "isochoric_heat_capacity_J_per_K_mol_atoms": {"50 K": 1.9, "100 K": 8.8, "200 K": 17.8, "298 K": 21.2, "600 K": 23.9, "1000 K": 24.6}, "isochoric_specific_heat_at_298_K_J_per_g_K": 0.543, "mean_on_site_force_constant_N_per_m": {"Ti": 187, "Si": 190}, "rms_displacement_along_one_axis_at_298_K_Å": {"Ti": 0.063, "Si": 0.066}, "rms_displacement_along_one_axis_at_0_K_Å": {"Ti": 0.04, "Si": 0.046}, "rms_displacement_by_axis_at_298_K_Å": {"Ti": {"a": 0.064, "b": 0.064, "c": 0.062}, "Si": {"a": 0.065, "b": 0.068, "c": 0.066}}}, "ground_state": {"method": "r²SCAN", "program": "dft", "energy_above_hull_meV_per_atom": 0, "magnetic_order": "none"}, "notes_on_the_results": {"notes": ["The zone's boundary is listed only where a wave doubles the cell. The softest mode there has 68% of its kinetic energy on Ti and 32% on Si, and moves the atoms mostly along a."]}, "run_times": {"this_property": ["r²SCAN single point, 132 runs: from 38 s (36 atoms, 128 k-points) to 8.4 min (72 atoms, 64 k-points) on 16 vCPUs, summing to 6.8 h.", "phonopy, phonon spectrum and thermal properties from given force constants (36 atoms): 3 s on 4 vCPUs (Intel Xeon).", "phonopy, phonon density of states from given force constants (36 atoms): 2 s on 4 vCPUs (Intel Xeon).", "phonopy, phonon dispersion from given force constants (36 atoms): 2 s on 4 vCPUs (Intel Xeon).", "Together these used 108 vCPU-hours."]}}